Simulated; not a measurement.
{"formula": "CeSb3S6", "space_group": "P2_1/m", "property": "Bader charges", "method": {"name": "r²SCAN+rVV10, with Bader's analysis of the density", "program": "our DFT code", "known_error": "In our tests on over 100 crystals, our DFT code's and VASP's mean charges of an element differed by 0.01 e in the median, and by about 0.3 e at most, in perchlorates, where our DFT code's match a calculation with all the electrons."}, "notes": ["Sites are numbered by element in the order of the structure's list, and are given only where an element's atoms differ by 0.05 e or more.", "A Bader charge is not an oxidation state: in a salt it's usually smaller, and in an alloy it also counts how the atoms share the space.", "Our own script averages the atoms' charges, and gives any maximum of the density on a bond between two like atoms of a non-metal or metalloid to those atoms.", "The values leave out spin–orbit coupling.", "The remaining notes are on the crystal's structure and ground state.", "r²SCAN leaves the 4f electron of trivalent Ce at the Fermi level, which can make an insulator a metal. A partly filled 4f shell has several states in r²SCAN, and a calculation can end in one that is up to 0.1 eV per atom above the lowest.", "The ground state's two gaps alone don't show whether spin–orbit coupling has inverted the bands.", "Beside the open 4f shell of trivalent Ce, Eu or Yb, the gap in r²SCAN+rVV10 usually opens at the 4f levels, and was 4 to 8 times too narrow in our tests on five oxides.", "r²SCAN+rVV10 can choose the wrong magnetic order, or give one to a crystal that really has none."], "caution": "The crystal's structure or ground state is in some doubt; see the notes after the results.", "structure": {"cell": {"a": 11.372, "b": 3.876, "c": 11.613, "beta": 99.63}, "sites": [["Ce", "2e", 0.1847, 0.25, 0.0248], ["Sb", "2e", 0.3368, 0.25, 0.415], ["Sb", "2e", 0.5819, 0.25, 0.1637], ["Sb", "2e", 0.9733, 0.25, 0.699], ["S", "2e", 0.1212, 0.25, 0.447], ["S", "2e", 0.2724, 0.25, 0.7901], ["S", "2e", 0.6214, 0.25, 0.4432], ["S", "2e", 0.619, 0.25, 0.9611], ["S", "2e", 0.7881, 0.25, 0.7805], ["S", "2e", 0.9594, 0.25, 0.1189]], "relaxed_in": "r²SCAN+rVV10", "starting_structure": "a calculated one from the Alexandria database"}, "values": {"mean_charges_e": {"Ce": 1.87, "Sb": 1.28, "S": -0.95}, "charges_of_unlike_sites_e": {"Sb1": 1.27, "Sb2": 1.25, "Sb3": 1.31, "S1": -0.82, "S2": -0.88, "S3": -0.85, "S4": -1.01, "S5": -1.01, "S6": -1.13}, "mean_basin_volumes_Å3": {"Ce": 19.3, "Sb": 23.3, "S": 27.1}}, "ground_state": {"method": "r²SCAN+rVV10", "program": "our DFT code", "energy_above_hull_meV_per_atom": 10, "magnetic_order": "ferromagnetic", "kind_of_order_is_decided_in_this_method": false}, "notes_on_the_results": {"notes": ["The remaining notes are on the crystal's structure and ground state.", "The magnetic order is undecided, since the lowest states are too close to rank with confidence.", "A distortion to a lower symmetry shifts atoms by up to 0.02 Å, which is averaged out in the structure that is given."]}, "run_times": {"this_property": ["Our DFT code, r²SCAN+rVV10 single point with Bader charges, with its SCF unconverged (40 atoms, 48 k-points, spin-polarised): 26 min on 16 vCPUs (Intel Xeon).", "Our DFT code, r²SCAN+rVV10 single point with Bader charges (40 atoms, 48 k-points, spin-polarised): 28 min on 32 vCPUs (Intel Xeon).", "Together these used 22 vCPU-hours."]}}